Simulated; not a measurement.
{"formula": "ScWIr6", "space_group": "P4/mmm", "property": "electric field gradients and quadrupole couplings", "method": {"name": "r²SCAN", "program": "dft", "known_error": "These runs use's own PAW data, which differ from the ground state's."}, "notes": ["The gradients are for atoms at rest. Vzz is the tensor's principal value of largest size. A coupling is the size of eQVzz/h, for the isotope's tabulated quadrupole moment Q (Stone, IAEA, INDC(NDS)-0833, 2021). A site's number counts its element's sites in the structure's order.", "Spin–orbit coupling is left out, which can move the gradients at and beside W and Ir. In our tests it moved some heavy elements' by next to nothing, and Bi's in Bi₂Se₃ by over half.", "We haven't compared a gradient at W with measurement, so the known error doesn't cover it."], "caution": "Some of these results are doubtful; see the notes after them.", "values": {"sites": {"Sc": {"Vzz_1e21_V_per_m2": -0.12, "asymmetry": 0.0, "isotope": "45Sc", "quadrupole_coupling_size_MHz": 0.657, "highest_NQR_line_MHz": 0.141}, "W": {"Vzz_1e21_V_per_m2": 1.51, "asymmetry": 0.0}, "Ir1": {"Vzz_1e21_V_per_m2": 3.65, "asymmetry": 0.98, "isotope": "191Ir", "quadrupole_coupling_size_MHz": 72.1, "highest_NQR_line_MHz": 41.4}, "Ir2": {"Vzz_1e21_V_per_m2": -4.79, "asymmetry": 0.01, "Vzz_axis": "at right angles to c", "isotope": "191Ir", "quadrupole_coupling_size_MHz": 94.5, "highest_NQR_line_MHz": 47.3}}}, "structure": {"cell": {"a": 5.503, "c": 3.885}, "sites": [["Sc", "1a", 0, 0, 0], ["W", "1c", 0.5, 0.5, 0], ["Ir", "2f", 0, 0.5, 0], ["Ir", "4k", 0.2569, 0.2569, 0.5]], "relaxed_in": "r²SCAN", "starting_structure": "a guess, made by putting other elements into another crystal's structure, and relaxing or resizing it with learned potentials"}, "ground_state": {"method": "r²SCAN", "program": "dft", "energy_above_hull_meV_per_atom": 0, "magnetic_order": "none"}, "notes_on_the_results": {"notes": ["At Ir2, a coarser mesh of k-points changes the gradient by 6%.", "By Löwdin's projections in the DFT code, Ir1's d orbitals hold 7.91 electrons, and dxy + dx²−y² − (dxz + dyz)/2 − dz² is −0.15, with z along the axis of Vzz; Ir2's d orbitals hold 7.90 electrons, and dxy + dx²−y² − (dxz + dyz)/2 − dz² is +0.04, with z along the axis of Vzz. These counts move charge from anions to cations, so they compare only between sites with like neighbours, and to about 0.03 electron. A positive imbalance makes Vzz more positive, but uneven p orbitals, which aren't counted, often outweigh it.", "The gradient at Ir1 and Ir2 is less sure than the known error says.", "At Sc and W, a coarser mesh of k-points may change the gradient by up to a quarter, or by 0.04 × 10²¹ V/m² where it is small.", "Where the asymmetry is near 1, Vzz's sign and axis say little."]}, "run_times": {"this_property": ["r²SCAN single point with electric field gradients (8 atoms, 3,328 k-points): 1.8 min on 4 vCPUs (Intel Xeon).", "r²SCAN single point with electric field gradients on a coarser k-mesh as a check (8 atoms, 1,568 k-points): 66 s on 4 vCPUs (Intel Xeon).", "r²SCAN single point (8 atoms, 784 k-points): 23 s on 4 vCPUs (AMD EPYC).", "Together these used 13 vCPU-minutes."]}}